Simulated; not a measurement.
{"formula": "Mg4Ag15Sn", "space_group": "P4/mmm", "property": "plasma frequency and Fermi velocity", "method": {"name": "r²SCAN", "program": "The DFT code and BoltzTraP2 26.3.1", "known_error": "In our tests on 28 metals, its plasma frequencies missed the measured ones by 13% in the median and were mostly too high, most of all in the magnets Fe and FeSn, at 1.7 and 2.6 times the measured."}, "notes": ["BoltzTraP2 interpolated the bands from 7245 irreducible k-points. The sums over the Fermi surface are at 300 K, without spin–orbit coupling. The plasma frequency is Drude's, unscreened. All electrons are taken to have one mean free path λ, which isn't calculated. Correlations that make electrons heavier are left out.", "The remaining notes are on the crystal's structure and ground state.", "r²SCAN puts grey tin, the reference for Sn, about 0.1 eV per atom too far below white tin, the metal (against the real difference in Mehl et al., arXiv:2010.07168). So a metal's formation energy can be about 0.1 eV too high for each Sn atom, as our fit to measured intermetallics also finds, with a wide scatter. That changes its energy above the hull only where elemental Sn is a competing phase."], "structure": {"cell": {"a": 4.16, "c": 20.49}, "sites": [["Mg", "2g", 0, 0, 0.2037], ["Mg", "2g", 0, 0, 0.4013], ["Ag", "1c", 0.5, 0.5, 0], ["Ag", "2e", 0, 0.5, 0.5], ["Ag", "2h", 0.5, 0.5, 0.2033], ["Ag", "2h", 0.5, 0.5, 0.4012], ["Ag", "4i", 0, 0.5, 0.1045], ["Ag", "4i", 0, 0.5, 0.3025], ["Sn", "1a", 0, 0, 0]], "relaxed_in": "r²SCAN", "starting_structure": "a calculated one from the Alexandria database"}, "values": {"plasma_frequency_eV": 7.15, "rms_fermi_velocity_1e5_m_per_s": 11.0, "resistivity_times_mean_free_path_1e-16_ohm_m2": 11.1, "lowest_plasma_frequency_eV": 6.76, "highest_plasma_frequency_eV": 7.33, "resistivity_times_mean_free_path_along_best_axis_1e-16_ohm_m2": 10.5, "resistivity_times_mean_free_path_along_worst_axis_1e-16_ohm_m2": 12.3}, "ground_state": {"method": "r²SCAN", "program": "dft", "energy_above_hull_meV_per_atom": 13, "magnetic_order": "none"}, "notes_on_the_results": {"notes": ["The plasma frequency is 7.33 eV in the ab plane and 6.76 along c, with a root mean square of 7.15. On their own k-mesh, these sums have 0.28 states per eV and atom at the Fermi level.", "The resistivity times λ is 10.5 × 10⁻¹⁶ Ω m² in the ab plane and 12.3 along c, with a harmonic mean of 11.1."]}, "run_times": {"this_property": ["r²SCAN single point with band energies, 35 runs (20 atoms, 128 k-points): from 23 s (bands at 40 k-points) to 2.4 min (bands at 320 k-points) on 16 vCPUs, summing to 42 min.", "BoltzTraP2, band interpolation and Boltzmann transport, 6 runs (20 atoms, 12 bands): from 7 s (77 irreducible k-points) to 73 s (2,640 irreducible k-points) on 4 vCPUs (AMD EPYC), summing to 2.4 min.", "BoltzTraP2, band interpolation and Boltzmann transport (20 atoms, 12 bands, 7,245 irreducible k-points): 4.5 min on 32 vCPUs (AMD EPYC).", "Together these used 14 vCPU-hours."]}}